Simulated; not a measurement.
{"material": "amorphous SiO₂/largely crystalline HfO₂ with an oxide layer of 50% In and 50% Sr", "family": "dipole layers between amorphous silica and largely crystalline hafnia", "design": {"dopant": "Sr", "codopant": "In", "share": 50}, "added_cations_1e14_per_cm2": {"In": 3.63, "Sr": 3.63}, "method": "Learned potentials made this structure. NEP89 quenched the two films, and PET-MAD relaxed them, and then, with every mass set to 25 u, melted the middle of the stack at 5000 K, held it at 3200 K for 4.5 ps, cooled it to 1400 K in 9 ps and then to 100 K, and relaxed it. r²SCAN at 500 eV (PAW, Γ point, dipole correction) then relaxed it for up to 12 steps, towards 0.12 eV/Å. Atoms tagged 0 stayed where the potentials put them, and those tagged 2 moved as one body. The undoped stacks' and crystalline oxides' values were calculated beforehand in the DFT code, with the same PAW files. A threshold shift is the vacuum step of a blank, which is the same stack with a layer of HfO₂, less this stack's.", "check_against_measurements": "This method missed its check: for six elements, differences between mean shifts were 0.32 V off, where 0.25 was allowed and predicting no change gives 0.44. That supports a large change's direction, and not its size. The other quantities are unchecked. No measured shift was compared for In. Measured with Sr alone, in other stacks: the most negative of five caps of unknown dose (Kirsch et al., Applied Physics Letters, 2008), whose shifts were 0.25 to 0.6 V in size (Sivasubramani et al., VLSI Symposium 2007).", "limits": "There is no silicon channel, gate metal or fixed charge, and the layer was put at the interface by hand. The potentials have no explicit long-range electrostatics. PET-MAD's energies favour large dipoles more than r²SCAN's do, so it probably exaggerates differences between layers. The slab's free faces can set its gap. The melt's height is fixed by an assumed volume for each oxide, which the added thickness mostly repeats.", "note": "This is one small glass. Its step scatters from glass to glass by 0.6 to 1.2 V, depending on the layer, so only the mean of many is a prediction. A state's shares are as the DFT code divides it among the atoms, and another division would give other shares.", "zero_of_the_shifts": "The blank only adds HfO₂ to HfO₂, which should shift nothing, yet its vacuum step lies 0.26 ± 0.05 V from that of the stack with no layer, for an unknown cause. So the zero of these shifts is unsure by about that much, and those from the blank were mostly more negative than the measured ones.", "threshold_shift_of_all_cells_V": {"mean": -0.814, "standard_error": 0.07, "cells": 127, "mean_from_the_stack_with_no_layer": -0.549}, "r2SCAN": {"vacuum_step_hafnia_less_silica_eV": -0.408, "slab_gap_eV": 3.097, "highest_filled_state_shares": {"O": 0.93, "Si": 0.01, "Hf": 0.01, "Sr": 0.04, "In": 0.02}, "lowest_empty_state_shares": {"O": 0.58, "Si": 0.08, "Hf": 0.03, "Sr": 0.04, "In": 0.27}, "threshold_shift_V": -0.558, "largest_force_left_eV_per_angstrom": 0.404, "dopants": {"In": {"effective_coordination_number": 4.33, "oxygen_bond_angstrom": 2.088, "share_of_its_oxygens_on_Si": 0.65, "share_of_its_oxygens_on_Hf": 0.41}, "Sr": {"effective_coordination_number": 5.01, "oxygen_bond_angstrom": 2.511, "share_of_its_oxygens_on_Si": 0.61, "share_of_its_oxygens_on_Hf": 0.39}}, "Si_O_Si_bridges": 42, "oxygens_on_one_Si": 13, "O_O_bonds": 0}, "HSE06_on_that_structure": {"vacuum_step_hafnia_less_silica_eV": -0.521, "slab_gap_eV": 4.182}, "structure_from_the_learned_potentials": {"cell_angstrom": [10.5, 10.5, 29.0], "elements": "O Si Si Si O O O Si O O O O O O O Si O O Si Si O O Si O O Si O O Si O Si O Si O Si O O O Si O O O O O Si Si O O O Si O O O O Si O O Si O O O O O Si O Si O Si Si Si O O O O Hf O O O Hf Hf O Hf O Hf Hf O O Hf O O O O Hf O O O O Hf Hf O O O Hf O O Hf O O O O Hf O Hf Hf O O Hf Hf Hf O O O O O O O O O Hf O O Hf Hf Hf Hf O O O O Hf O O O O O O Sr O O Sr Sr O O In O O In In O O Sr In", "tags": "000101011001010100111011011100010111100000010000100101010111101011000101121212111112222212121112122222221121222112121211212212111121221211222111111111111111111111", "positions_angstrom": [[7.743, 0.365, 5.556], [9.655, 6.299, 8.175], [7.18, 1.645, 6.431], [8.963, 8.729, 10.091], [1.966, 5.513, 5.758], [2.724, 4.05, 9.637], [10.245, 7.582, 7.39], [2.288, 9.538, 10.356], [1.405, 0.402, 10.843], [6.762, 8.245, 5.362], [7.498, 1.3, 8.009], [10.029, 9.744, 9.389], [8.402, 5.485, 7.524], [5.503, 10.12, 13.014], [0.429, 5.288, 8.097], [8.851, 2.158, 12.04], [3.124, 0.401, 6.783], [3.268, 7.054, 7.52], [2.033, 10.314, 14.494], [2.876, 4.181, 11.254], [6.485, 5.89, 11.231], [9.973, 4.476, 5.805], [5.028, 6.465, 11.168], [4.766, 7.743, 12.167], [5.882, 6.712, 7.349], [0.477, 8.519, 12.436], [7.529, 9.608, 9.966], [5.637, 1.888, 14.361], [1.796, 0.036, 7.652], [5.55, 1.588, 6.232], [4.544, 6.226, 8.107], [1.518, 8.352, 11.164], [3.195, 3.532, 8.199], [9.114, 7.133, 9.546], [0.319, 6.98, 15.057], [1.567, 7.336, 16.026], [9.462, 8.558, 11.672], [1.057, 1.199, 8.547], [6.973, 10.341, 8.558], [4.412, 6.795, 5.222], [4.245, 4.676, 7.725], [9.366, 8.758, 5.37], [4.045, 2.17, 8.308], [3.921, 5.356, 11.704], [7.913, 9.271, 5.951], [8.308, 4.665, 6.127], [7.144, 5.593, 5.323], [2.264, 9.379, 8.698], [10.192, 5.487, 15.148], [2.872, 6.86, 5.943], [5.365, 10.351, 8.2], [4.575, 6.738, 9.63], [7.734, 9.245, 7.6], [3.714, 9.805, 11.048], [6.051, 6.814, 5.737], [9.581, 1.531, 10.645], [7.751, 3.126, 6.101], [6.55, 0.653, 13.75], [10.026, 2.145, 13.179], [0.901, 0.026, 15.736], [9.512, 7.93, 15.399], [1.903, 3.441, 7.187], [0.535, 7.21, 13.388], [0.908, 4.65, 6.664], [3.52, 2.824, 11.867], [4.262, 9.238, 12.482], [0.64, 10.018, 6.681], [0.274, 8.526, 6.19], [4.538, 0.976, 7.35], [0.143, 0.689, 9.808], [1.712, 7.989, 5.552], [7.564, 1.279, 12.617], [8.127, 4.099, 16.606], [2.197, 5.667, 21.956], [10.398, 2.123, 19.642], [10.17, 2.172, 21.75], [8.756, 0.858, 16.976], [2.198, 9.168, 21.959], [4.837, 2.124, 19.514], [4.584, 5.651, 19.617], [8.96, 0.63, 19.742], [10.202, 5.44, 19.611], [0.984, 9.274, 18.133], [3.664, 9.166, 23.357], [6.328, 0.423, 22.255], [7.443, 2.174, 21.957], [4.916, 5.672, 21.773], [6.328, 7.421, 22.255], [1.068, 2.137, 17.964], [4.959, 0.42, 23.729], [3.371, 5.75, 17.882], [7.774, 3.923, 23.774], [10.203, 9.339, 19.647], [6.484, 2.177, 18.241], [0.946, 3.857, 20.157], [7.441, 9.173, 21.96], [2.392, 1.314, 13.921], [3.664, 2.166, 23.357], [8.92, 2.171, 23.338], [10.213, 7.422, 23.704], [7.772, 0.424, 23.772], [10.169, 5.67, 21.75], [3.663, 5.666, 23.355], [4.915, 9.172, 21.774], [3.432, 7.412, 19.803], [2.377, 0.259, 17.676], [2.516, 7.416, 23.773], [8.561, 8.896, 18.584], [2.516, 3.916, 23.773], [4.959, 7.418, 23.73], [1.084, 0.416, 22.238], [6.002, 5.621, 18.2], [2.056, 7.334, 18.06], [1.084, 3.916, 22.235], [3.453, 8.882, 17.761], [2.515, 0.416, 23.778], [7.349, 4.089, 18.394], [8.92, 5.67, 23.337], [2.406, 3.901, 17.839], [6.067, 3.912, 20.148], [10.214, 3.918, 23.706], [0.58, 7.373, 19.909], [10.211, 0.421, 23.705], [4.959, 3.92, 23.731], [6.04, 9.334, 18.055], [4.916, 2.173, 21.774], [6.06, 0.4, 20.125], [7.305, 5.347, 13.776], [4.604, 9.139, 19.581], [3.558, 0.395, 19.423], [2.198, 2.165, 21.959], [7.142, 7.451, 18.311], [1.083, 7.417, 22.235], [8.92, 9.171, 23.337], [7.48, 0.347, 18.434], [7.443, 5.672, 21.958], [0.877, 5.408, 18.02], [6.02, 7.487, 20.065], [7.774, 7.421, 23.772], [6.328, 3.922, 22.256], [10.169, 9.171, 21.75], [3.612, 3.815, 19.547], [0.944, 0.415, 20.161], [8.491, 6.037, 18.802], [6.924, 7.366, 16.371], [9.038, 3.613, 19.38], [6.002, 3.806, 12.574], [2.458, 3.616, 15.869], [0.745, 9.808, 13.376], [5.099, 8.806, 15.73], [10.199, 3.03, 15.696], [1.354, 4.235, 11.836], [3.759, 2.116, 17.605], [8.08, 5.886, 15.496], [7.325, 10.25, 14.836], [3.172, 9.23, 13.718], [1.487, 2.214, 12.365], [9.326, 9.94, 15.62], [3.286, 0.099, 15.824], [8.257, 3.544, 11.603], [8.817, 5.769, 12.036], [3.827, 2.148, 15.372]]}, "structure_after_r2SCAN": {"cell_angstrom": [10.5, 10.5, 29.0], "elements": "O Si Si Si O O O Si O O O O O O O Si O O Si Si O O Si O O Si O O Si O Si O Si O Si O O O Si O O O O O Si Si O O O Si O O O O Si O O Si O O O O O Si O Si O Si Si Si O O O O Hf O O O Hf Hf O Hf O Hf Hf O O Hf O O O O Hf O O O O Hf Hf O O O Hf O O Hf O O O O Hf O Hf Hf O O Hf Hf Hf O O O O O O O O O Hf O O Hf Hf Hf Hf O O O O Hf O O O O O O Sr O O Sr Sr O O In O O In In O O Sr In", "tags": "000101011001010100111011011100010111100000010000100101010111101011000101121212111112222212121112122222221121222112121211212212111121221211222111111111111111111111", "positions_angstrom": [[7.743, 0.365, 5.556], [9.655, 6.299, 8.175], [7.18, 1.645, 6.431], [8.939, 8.695, 10.054], [1.966, 5.513, 5.758], [2.654, 3.98, 9.632], [10.245, 7.582, 7.39], [2.317, 9.306, 10.332], [1.466, 0.18, 10.82], [6.762, 8.245, 5.362], [7.498, 1.3, 8.009], [10.014, 9.686, 9.341], [8.402, 5.485, 7.524], [5.63, 9.662, 13.036], [0.429, 5.288, 8.097], [9.008, 1.774, 12.171], [3.124, 0.401, 6.783], [3.268, 7.054, 7.52], [2.261, 9.64, 14.277], [2.847, 3.925, 11.248], [6.362, 5.201, 10.79], [9.973, 4.476, 5.805], [5.059, 6.047, 11.056], [5.184, 7.363, 12.023], [5.882, 6.712, 7.349], [0.465, 8.121, 12.224], [7.516, 9.6, 9.956], [5.82, 1.456, 14.239], [1.796, 0.036, 7.652], [5.55, 1.588, 6.232], [4.544, 6.226, 8.107], [1.462, 8.051, 10.911], [3.195, 3.532, 8.199], [9.047, 7.102, 9.505], [0.11, 6.397, 14.658], [1.398, 6.355, 15.648], [9.435, 8.448, 11.602], [1.057, 1.199, 8.547], [6.973, 10.341, 8.558], [4.412, 6.795, 5.222], [4.245, 4.676, 7.725], [9.366, 8.758, 5.37], [4.045, 2.17, 8.308], [3.844, 5.14, 11.698], [7.913, 9.271, 5.951], [8.308, 4.665, 6.127], [7.144, 5.593, 5.323], [2.264, 9.379, 8.698], [9.807, 4.976, 14.557], [2.872, 6.86, 5.943], [5.365, 10.351, 8.2], [4.519, 6.647, 9.639], [7.734, 9.245, 7.6], [3.772, 9.4, 11.018], [6.051, 6.814, 5.737], [9.677, 1.44, 10.653], [7.751, 3.126, 6.101], [6.732, 0.195, 13.725], [10.218, 1.573, 13.242], [1.141, -0.701, 15.526], [9.524, 7.524, 15.044], [1.903, 3.441, 7.187], [0.411, 6.709, 13.004], [0.908, 4.65, 6.664], [3.577, 2.53, 11.68], [4.459, 8.763, 12.363], [0.64, 10.018, 6.681], [0.274, 8.526, 6.19], [4.538, 0.976, 7.35], [0.208, 0.579, 9.807], [1.712, 7.989, 5.552], [7.748, 0.735, 12.536], [8.102, 3.11, 16.147], [2.244, 4.568, 21.533], [10.28, 0.934, 19.133], [10.217, 1.073, 21.327], [9.166, 0.09, 17.22], [2.244, 8.068, 21.536], [4.905, 1.117, 19.167], [4.607, 4.653, 19.236], [8.895, -0.586, 19.634], [10.198, 4.331, 19.19], [0.983, 8.241, 17.705], [3.71, 8.067, 22.934], [6.374, -0.676, 21.832], [7.49, 1.075, 21.534], [4.962, 4.573, 21.35], [6.374, 6.322, 21.832], [1.204, 1.037, 17.675], [5.005, -0.679, 23.306], [3.291, 4.698, 17.62], [7.82, 2.824, 23.35], [10.212, 8.236, 19.244], [6.554, 1.095, 17.856], [0.974, 2.748, 19.667], [7.487, 8.074, 21.537], [2.746, 0.588, 13.644], [3.71, 1.067, 22.934], [8.967, 1.072, 22.914], [10.259, 6.322, 23.281], [7.819, -0.675, 23.349], [10.215, 4.571, 21.327], [3.709, 4.567, 22.932], [4.962, 8.073, 21.351], [3.445, 6.398, 19.449], [2.368, -0.737, 17.38], [2.562, 6.317, 23.35], [8.59, 7.871, 18.122], [2.562, 2.817, 23.35], [5.005, 6.319, 23.307], [1.13, -0.683, 21.815], [5.993, 4.566, 17.75], [2.025, 6.32, 17.628], [1.13, 2.817, 21.812], [3.455, 7.802, 17.343], [2.562, -0.683, 23.355], [7.357, 3.034, 17.98], [8.967, 4.571, 22.914], [2.375, 2.834, 17.752], [6.148, 2.85, 19.721], [10.26, 2.819, 23.283], [0.609, 6.276, 19.435], [10.257, -0.678, 23.282], [5.005, 2.821, 23.308], [6.06, 8.293, 17.713], [4.963, 1.074, 21.351], [6.105, -0.656, 19.739], [6.692, 5.066, 13.452], [4.602, 8.073, 19.192], [3.628, -0.644, 19.046], [2.245, 1.066, 21.536], [7.171, 6.414, 17.913], [1.129, 6.318, 21.812], [8.966, 8.072, 22.914], [7.506, -0.727, 18.206], [7.489, 4.573, 21.535], [0.761, 4.262, 17.52], [6.043, 6.398, 19.657], [7.82, 6.322, 23.349], [6.374, 2.823, 21.833], [10.215, 8.072, 21.327], [3.66, 2.814, 19.366], [0.954, -0.686, 19.708], [8.478, 4.969, 18.425], [6.93, 6.436, 16.005], [9.043, 2.547, 18.958], [5.923, 3.198, 12.278], [2.425, 2.698, 15.689], [0.944, 9.291, 13.198], [5.175, 7.916, 15.381], [10.48, 2.784, 15.45], [1.393, 3.823, 11.949], [3.862, 1.283, 17.38], [7.727, 4.812, 15.082], [7.547, 9.872, 14.849], [3.317, 8.489, 13.512], [1.671, 1.813, 12.441], [9.559, 9.458, 15.52], [3.48, -0.685, 15.604], [8.384, 3.217, 12.054], [8.503, 5.538, 11.955], [3.989, 1.419, 15.248]]}, "run_times": ["melt and quench of 2 cells with the learned potential PET-MAD, 64 runs (162 atoms): 3,182 to 5,678 s each on 4 vCPUs (AMD EPYC, Intel Xeon).", "r²SCAN relaxation, 128 runs (162 atoms): 132 to 921 s each on 16 vCPUs (AMD EPYC, Intel Xeon).", "HSE06 single point, 4 runs (162 atoms): 503 to 770 s each on 16 vCPUs (AMD EPYC)."]}